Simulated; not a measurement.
{"series": "A molecule breaks one of a surface atom's bonds (the etchant: HBr; the proton's relay: none; the surface: Ge(100)-(2×1), with one H on each dimer atom; the site: 1; the atom's end groups at first: Br; the kind of bond: one to the solid; the earlier steps' gas: HBr)", "what_changes": "the number of earlier steps on that atom, and where an atom has unlike bonds the one that breaks", "about": "These values are gathered from the members' own records, and the series may have further members that aren't given here. A pair of members is compared in the methods that have both. The methods disagree on it if two put it in opposite orders, each by more than any stated margin, and it's otherwise too close to tell if one is within that margin. Signs are counted likewise. A percentage is null where the mean size is within the margin. Agreement between methods doesn't show that they're right.", "quantities": [{"quantity": "the reaction energy, in eV", "methods_and_checks": [{"for": ["0, (*Ge)₂(*GeH)GeBr, bond to *Ge (a back bond)", "1, (*Ge)₂GeBr₂, bond to *Ge (a back bond)"], "about": "Plane-wave PAW DFT on slabs in VASP 6.6.1, with no zero-point terms. A learned potential proposed the structures, r²SCAN+rVV10 converged them, and any other method is a single point on those. Where 17 saddles from the same search were set against experiments, mostly for small molecules on silicon and metals, r²SCAN+rVV10's energy from the gas was off by 0.38 eV on average (70% of their mean size), and too low in 16. Against seven measured activation energies of eliminations from silanes, halodisilanes and germanes in the gas, r²SCAN+rVV10 with zero-point terms was off by 0.18 eV on average (8%), and missed our mark on the changes between like reactions (0.28 eV off, or about 100% of their mean size). On those molecules ωB97M-V (7%) and CCSD(T) (5%) met our marks. The highest step of one atom's removal didn't predict the measured activation energies of eight whole etches of Si and SiO₂, and missed our mark. Three of those, all by halogens or their atoms, had a stage for which no path to a stable product was found, and the other five were off by 0.8 eV on average (about 80%). These checks, and any counts of repeated searches, are from calculations in our DFT code, another code. The quickest 26 of 28 steps that were searched afresh in both codes had the same sort of outcome, though in one a search found only a part of the path. Their r²SCAN+rVV10 barriers and other energies differed by a mean 0.018 eV (under 2%), and by at most 0.05 eV but for two reaction energies (0.13 and 0.28 eV), whose searches probably found different products. The other 2 weren't compared. RPBE has no dispersion term, so can put a state that dispersion binds, as it does a large adsorbed molecule, far too high. The methods' agreement is therefore also counted without it."}, {"for": ["0, (*Ge)₂(*GeH)GeBr, bond to *GeH (a dimer bond)"], "about": "Plane-wave PAW DFT on slabs in VASP 6.6.1, with no zero-point terms. A learned potential proposed the structures, r²SCAN+rVV10 converged them, and any other method is a single point on those. Where 17 saddles from the same search were set against experiments, mostly for small molecules on silicon and metals, r²SCAN+rVV10's energy from the gas was off by 0.38 eV on average (70% of their mean size), and too low in 16. Against seven measured activation energies of eliminations from silanes, halodisilanes and germanes in the gas, r²SCAN+rVV10 with zero-point terms was off by 0.18 eV on average (8%), and missed our mark on the changes between like reactions (0.28 eV off, or about 100% of their mean size). On those molecules ωB97M-V (7%) and CCSD(T) (5%) met our marks. The highest step of one atom's removal didn't predict the measured activation energies of eight whole etches of Si and SiO₂, and missed our mark. Three of those, all by halogens or their atoms, had a stage for which no path to a stable product was found, and the other five were off by 0.8 eV on average (about 80%). These checks, and any counts of repeated searches, are from calculations in our DFT code, another code. The quickest 26 of 28 steps that were searched afresh in both codes had the same sort of outcome, though in one a search found only a part of the path. Their r²SCAN+rVV10 barriers and other energies differed by a mean 0.018 eV (under 2%), and by at most 0.05 eV but for two reaction energies (0.13 and 0.28 eV), whose searches probably found different products. The other 2 weren't compared. RPBE has no dispersion term, so can put a state that dispersion binds, as it does a large adsorbed molecule, far too high. The methods' agreement is therefore also counted without it. A value “on a cluster” is a hybrid's on the slab, corrected to the named method on a cluster that is cut from it, and so isn't independent of that hybrid's."}], "members": [{"member": "0, (*Ge)₂(*GeH)GeBr, bond to *Ge (a back bond)", "r²SCAN+rVV10": 0.07, "HSE06-D3(BJ)": 0.07, "rev-vdW-DF2": 0.04, "RPBE": 0.56}, {"member": "0, (*Ge)₂(*GeH)GeBr, bond to *GeH (a dimer bond)", "note": "It's to the lowest product found. The path's own is -0.06 eV in r²SCAN+rVV10.", "r²SCAN+rVV10": -0.46, "HSE06-D3(BJ)": -0.54, "rev-vdW-DF2": -0.43, "RPBE": 0.34}, {"member": "1, (*Ge)₂GeBr₂, bond to *Ge (a back bond)", "r²SCAN+rVV10": -0.29, "HSE06-D3(BJ)": -0.25, "rev-vdW-DF2": -0.28, "RPBE": 0.05}], "agreement": {"margin": 0.03, "all methods but RPBE": {"on_each_member's_sign": {"agree": 3, "disagree": 0}, "on_each_pair's_order": {"agree": 3, "disagree": 0}}, "all methods": {"on_each_member's_sign": {"agree": 1, "disagree": 2}, "on_each_pair's_order": {"agree": 2, "disagree": 1}}, "HSE06-D3(BJ) against r²SCAN+rVV10": {"on_each_member's_sign": {"agree": 3, "disagree": 0}, "on_each_pair's_order": {"agree": 3, "disagree": 0}, "mean_difference": -0.0133, "mean_absolute_difference_as_percent_of_the_mean_size": 14.6, "mean_absolute_difference_in_changes_between_members_as_percent_of_their_mean_size": 22.6}, "rev-vdW-DF2 against r²SCAN+rVV10": {"on_each_member's_sign": {"agree": 3, "disagree": 0}, "on_each_pair's_order": {"agree": 3, "disagree": 0}, "mean_difference": 0.00333, "mean_absolute_difference_as_percent_of_the_mean_size": 8.5, "mean_absolute_difference_in_changes_between_members_as_percent_of_their_mean_size": 11.3}, "RPBE against r²SCAN+rVV10": {"on_each_member's_sign": {"agree": 1, "disagree": 2}, "on_each_pair's_order": {"agree": 2, "disagree": 1}, "mean_difference": 0.543, "mean_absolute_difference_as_percent_of_the_mean_size": 198.8, "mean_absolute_difference_in_changes_between_members_as_percent_of_their_mean_size": 86.8}}}, {"quantity": "the adsorption energy, in eV", "methods_and_checks": [{"for": ["0, (*Ge)₂(*GeH)GeBr, bond to *GeH (a dimer bond)"], "about": "Plane-wave PAW DFT on slabs in VASP 6.6.1, with no zero-point terms. A learned potential proposed the structures, r²SCAN+rVV10 converged them, and any other method is a single point on those. Where 17 saddles from the same search were set against experiments, mostly for small molecules on silicon and metals, r²SCAN+rVV10's energy from the gas was off by 0.38 eV on average (70% of their mean size), and too low in 16. Against seven measured activation energies of eliminations from silanes, halodisilanes and germanes in the gas, r²SCAN+rVV10 with zero-point terms was off by 0.18 eV on average (8%), and missed our mark on the changes between like reactions (0.28 eV off, or about 100% of their mean size). On those molecules ωB97M-V (7%) and CCSD(T) (5%) met our marks. The highest step of one atom's removal didn't predict the measured activation energies of eight whole etches of Si and SiO₂, and missed our mark. Three of those, all by halogens or their atoms, had a stage for which no path to a stable product was found, and the other five were off by 0.8 eV on average (about 80%). These checks, and any counts of repeated searches, are from calculations in our DFT code, another code. The quickest 26 of 28 steps that were searched afresh in both codes had the same sort of outcome, though in one a search found only a part of the path. Their r²SCAN+rVV10 barriers and other energies differed by a mean 0.018 eV (under 2%), and by at most 0.05 eV but for two reaction energies (0.13 and 0.28 eV), whose searches probably found different products. The other 2 weren't compared. RPBE has no dispersion term, so can put a state that dispersion binds, as it does a large adsorbed molecule, far too high. The methods' agreement is therefore also counted without it. A value “on a cluster” is a hybrid's on the slab, corrected to the named method on a cluster that is cut from it, and so isn't independent of that hybrid's."}, {"for": ["1, (*Ge)₂GeBr₂, bond to *Ge (a back bond)"], "about": "Plane-wave PAW DFT on slabs in VASP 6.6.1, with no zero-point terms. A learned potential proposed the structures, r²SCAN+rVV10 converged them, and any other method is a single point on those. Where 17 saddles from the same search were set against experiments, mostly for small molecules on silicon and metals, r²SCAN+rVV10's energy from the gas was off by 0.38 eV on average (70% of their mean size), and too low in 16. Against seven measured activation energies of eliminations from silanes, halodisilanes and germanes in the gas, r²SCAN+rVV10 with zero-point terms was off by 0.18 eV on average (8%), and missed our mark on the changes between like reactions (0.28 eV off, or about 100% of their mean size). On those molecules ωB97M-V (7%) and CCSD(T) (5%) met our marks. The highest step of one atom's removal didn't predict the measured activation energies of eight whole etches of Si and SiO₂, and missed our mark. Three of those, all by halogens or their atoms, had a stage for which no path to a stable product was found, and the other five were off by 0.8 eV on average (about 80%). These checks, and any counts of repeated searches, are from calculations in our DFT code, another code. The quickest 26 of 28 steps that were searched afresh in both codes had the same sort of outcome, though in one a search found only a part of the path. Their r²SCAN+rVV10 barriers and other energies differed by a mean 0.018 eV (under 2%), and by at most 0.05 eV but for two reaction energies (0.13 and 0.28 eV), whose searches probably found different products. The other 2 weren't compared. RPBE has no dispersion term, so can put a state that dispersion binds, as it does a large adsorbed molecule, far too high. The methods' agreement is therefore also counted without it."}], "members": [{"member": "0, (*Ge)₂(*GeH)GeBr, bond to *GeH (a dimer bond)", "r²SCAN+rVV10": -0.25, "HSE06-D3(BJ)": -0.3, "rev-vdW-DF2": -0.27, "RPBE": 0.05, "ωB97M-V on a cluster": -0.23}, {"member": "1, (*Ge)₂GeBr₂, bond to *Ge (a back bond)", "r²SCAN+rVV10": -0.22, "HSE06-D3(BJ)": -0.29, "rev-vdW-DF2": -0.24, "RPBE": 0.0}], "agreement": {"margin": 0.03, "all methods but RPBE and ωB97M-V on a cluster": {"on_each_member's_sign": {"agree": 2, "disagree": 0}, "on_each_pair's_order": {"agree": 0, "disagree": 0, "too_close_to_tell": 1}}, "all methods": {"on_each_member's_sign": {"agree": 0, "disagree": 1, "too_close_to_tell": 1}, "on_each_pair's_order": {"agree": 0, "disagree": 0, "too_close_to_tell": 1}}, "HSE06-D3(BJ) against r²SCAN+rVV10": {"on_each_member's_sign": {"agree": 2, "disagree": 0}, "on_each_pair's_order": {"agree": 0, "disagree": 0, "too_close_to_tell": 1}, "mean_difference": -0.06, "mean_absolute_difference_as_percent_of_the_mean_size": 25.5, "mean_absolute_difference_in_changes_between_members_as_percent_of_their_mean_size": null}, "rev-vdW-DF2 against r²SCAN+rVV10": {"on_each_member's_sign": {"agree": 2, "disagree": 0}, "on_each_pair's_order": {"agree": 0, "disagree": 0, "too_close_to_tell": 1}, "mean_difference": -0.02, "mean_absolute_difference_as_percent_of_the_mean_size": 8.5, "mean_absolute_difference_in_changes_between_members_as_percent_of_their_mean_size": null}, "RPBE against r²SCAN+rVV10": {"on_each_member's_sign": {"agree": 0, "disagree": 1, "too_close_to_tell": 1}, "on_each_pair's_order": {"agree": 0, "disagree": 0, "too_close_to_tell": 1}, "mean_difference": 0.26, "mean_absolute_difference_as_percent_of_the_mean_size": 110.6, "mean_absolute_difference_in_changes_between_members_as_percent_of_their_mean_size": null}}}]}